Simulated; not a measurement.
{"formula": "RbF·H2O", "space_group": "Pnma", "property": "band gap", "method": {"name": "HSE06, without phonons or spin–orbit coupling, but for the values that name the coupling", "program": "dft"}, "notes": ["Coordinates of k are in the reciprocal axes of the conventional cell."], "values": {"band_gap_eV": 7.5, "gap_type": "direct", "valence_top_at": "Γ", "conduction_bottom_at": "Γ", "least_direct_gap_eV": 7.5, "band_gap_with_spin_orbit_eV": 7.5}, "structure": {"cell": {"a": 7.994, "b": 4.172, "c": 8.284}, "sites": [["Rb", "4c", 0.2406, 0.25, 0.0472], ["O", "4c", 0.4942, 0.25, 0.7977], ["H", "8d", 0.0325, 0.0621, 0.7647], ["F", "4c", 0.398, 0.25, 0.3595]], "relaxed_in": "r²SCAN", "starting_structure": "a calculated one from the Materials Project"}, "ground_state": {"method": "r²SCAN", "program": "dft", "energy_above_hull_meV_per_atom": 0, "band_gap_eV": 6.3, "magnetic_order": "none"}, "notes_on_the_results": {"notes": ["The valence bands are as high at a point near k = (0, 0, 0.33), to within 0.01 eV.", "Spin–orbit coupling doesn't change the gap in r²SCAN on this structure, and so is taken not to change HSE06's."], "on_the_method": {"known_error": "In our tests on 19 crystals other than halides to which it gave over 6 eV, HSE06 missed the measured gap, mostly an edge of absorption, by 0.65 eV on average, and was usually too narrow."}}, "run_times": {"this_property": ["HSE06 single point with band energies (20 atoms, 45 k-points, bands at 8 k-points): 20 s on 16 vCPUs (AMD EPYC).", "r²SCAN+SOC single point with band energies (20 atoms, 32 k-points, with a search for the band edges over many further k-points): 12 s on 16 vCPUs (AMD EPYC).", "Together these used 8.5 vCPU-minutes.", "Of these, the runs added for a study of the band edges with spin–orbit coupling (methods run: r²SCAN+SOC) used 3.2 vCPU-minutes.", "A calculation may also rest on runs that weren't added for it."]}}